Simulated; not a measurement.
{"formula": "Sc4IrZn2Ga", "space_group": "R-3m", "property": "electric field gradients and quadrupole couplings", "method": {"name": "r²SCAN", "program": "dft", "known_error": "These runs use's own PAW data, which differ from the ground state's."}, "notes": ["The gradients are for atoms at rest. Vzz is the tensor's principal value of largest size. A coupling is the size of eQVzz/h, for the isotope's tabulated quadrupole moment Q (Stone, IAEA, INDC(NDS)-0833, 2021). A site's number counts its element's sites in the structure's order.", "Spin–orbit coupling is left out, which can move the gradients at and beside Ir. In our tests it moved some heavy elements' by next to nothing, and Bi's in Bi₂Se₃ by over half."], "caution": "Some of these results are doubtful; see the notes after them.", "values": {"sites": {"Sc1": {"Vzz_1e21_V_per_m2": -1.71, "asymmetry": 0.0, "isotope": "45Sc", "quadrupole_coupling_size_MHz": 9.11, "highest_NQR_line_MHz": 1.95}, "Sc2": {"Vzz_1e21_V_per_m2": 2.06, "asymmetry": 0.0, "isotope": "45Sc", "quadrupole_coupling_size_MHz": 11.0, "highest_NQR_line_MHz": 2.35}, "Ir": {"Vzz_1e21_V_per_m2": 4.08, "asymmetry": 0.0, "Vzz_axis": "along c (towards a neighbouring Sc)", "isotope": "191Ir", "quadrupole_coupling_size_MHz": 80.6, "highest_NQR_line_MHz": 40.3}, "Zn": {"Vzz_1e21_V_per_m2": 0.57, "asymmetry": 0.0, "isotope": "67Zn", "quadrupole_coupling_size_MHz": 1.7, "highest_NQR_line_MHz": 0.509}, "Ga": {"Vzz_1e21_V_per_m2": -1.95, "asymmetry": 0.0, "isotope": "69Ga", "quadrupole_coupling_size_MHz": 8.05, "highest_NQR_line_MHz": 4.03}}}, "structure": {"cell": {"a": 4.664, "c": 22.799}, "sites": [["Sc", "6c", 0, 0, 0.1216], ["Sc", "6c", 0, 0, 0.3723], ["Ir", "3a", 0, 0, 0], ["Zn", "6c", 0, 0, 0.2493], ["Ga", "3b", 0, 0, 0.5]], "relaxed_in": "r²SCAN", "starting_structure": "a calculated one from the Alexandria database"}, "ground_state": {"method": "r²SCAN", "program": "dft", "energy_above_hull_meV_per_atom": 0, "magnetic_order": "none"}, "notes_on_the_results": {"notes": ["By Löwdin's projections in the DFT code, Ir's d orbitals hold 8.13 electrons, and dxy + dx²−y² − (dxz + dyz)/2 − dz² is +0.04, with z along the axis of Vzz. These counts move charge from anions to cations, so they compare only between sites with like neighbours, and to about 0.03 electron. A positive imbalance makes Vzz more positive, but uneven p orbitals, which aren't counted, often outweigh it.", "The gradient at Ir is less sure than the known error says.", "At Sc1, Sc2, Zn and Ga, a coarser mesh of k-points may change the gradient by up to a quarter, or by 0.04 × 10²¹ V/m² where it is small."]}, "run_times": {"this_property": ["r²SCAN single point with electric field gradients (8 atoms, 2,916 k-points): 43 s on 4 vCPUs (Intel Xeon).", "r²SCAN single point with electric field gradients on a coarser k-mesh as a check (8 atoms, 1,372 k-points): 33 s on 4 vCPUs (Intel Xeon).", "r²SCAN single point (8 atoms, 784 k-points): 30 s on 4 vCPUs (AMD EPYC).", "Together these used 7.1 vCPU-minutes."]}}